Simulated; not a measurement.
{"formula": "SrGdCuTe2Se", "space_group": "Cmcm", "property": "Mössbauer parameters", "of": {"nucleus": "155Gd"}, "method": {"name": "r²SCAN+rVV10", "program": "dft", "known_error": "In our tests its isomer shifts missed 17 measured ones by 0.02 mm/s on average, of a range of 0.7."}, "notes": ["The parameters are for atoms at rest. Velocities are for the γ ray of 86.5 keV. The coupling is eQVzz, for the ground level's tabulated quadrupole moment Q of +1270 mb (Stone, IAEA, INDC(NDS)-0833, 2021).", "The isomer shift is against a source in SmPd₃, from the density at the nucleus by a straight line that is fitted to the measured shifts of 17 sites. Thirteen of those sites are in closely related silicides, and none is in an oxide. In our tests on three metals, Vzz was 0.4 to 1.6 times the measured one.", "Spin–orbit coupling is left out, which can move the gradients at and beside Gd and Te. In our tests it moved some heavy elements' by next to nothing, and Bi's in Bi₂Se₃ by over half.", "The gradients are those of the magnetic state, whose order, uneven filling of the orbitals or slight distortion can give a site a gradient or an asymmetry that the structure's symmetry forbids.", "The remaining notes are on the crystal's structure and ground state.", "Without spin–orbit coupling, a narrow gap in r²SCAN+rVV10 of a compound of Sb, Te, Hg or Tl can be too wide as well as too narrow.", "With spin–orbit coupling a gap in r²SCAN+rVV10 is usually too narrow, so it needn't be nearer the real one than the gap without.", "r²SCAN+rVV10 can choose the wrong magnetic order, or give one to a crystal that really has none."], "caution": "The crystal's structure or ground state is in some doubt; see the notes after the results.", "structure": {"cell": {"a": 4.273, "b": 14.283, "c": 10.814}, "sites": [["Sr", "4c", 0, 0.2688, 0.25], ["Gd", "4a", 0, 0, 0], ["Cu", "4c", 0, 0.5259, 0.25], ["Te", "8f", 0, 0.3541, 0.5666], ["Se", "4c", 0, 0.93, 0.25]], "relaxed_in": "r²SCAN+rVV10", "starting_structure": "a calculated one from the Open Quantum Materials Database"}, "values": {"sites": {"Gd": {"isomer_shift_mm_per_s": 0.56, "quadrupole_coupling_mm_per_s": -1.14, "Vzz_1e21_V_per_m2": -2.6, "asymmetry": 0.38, "Vzz_axis": "towards a neighbouring Se"}}}, "ground_state": {"method": "r²SCAN+rVV10", "program": "dft", "energy_above_hull_meV_per_atom": 6, "magnetic_order": "antiferromagnetic", "kind_of_order_is_decided_in_this_method": false}, "notes_on_the_results": {"notes": ["No hyperfine field is given, since in our tests at Eu and Gd its contact part was 3 to 8 times the whole measured field.", "The remaining notes are on the crystal's structure and ground state.", "The magnetic order is undecided, since the lowest states are too close to rank with confidence.", "The gap depends on the order: in r²SCAN+rVV10 and on the same k-points, another state, with a net moment of 7.0 μB per formula unit, has a gap that is 0.18 eV narrower."]}, "run_times": {"this_property": ["r²SCAN+rVV10 single point with electric field gradients (12 atoms, 108 k-points, spin-polarised): 70 s on 16 vCPUs (Intel Xeon)."]}}